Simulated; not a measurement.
{"formula": "CsFeCl3·2H2O", "space_group": "Pcca", "property": "magnetic ordering temperature, exchange couplings and magnons", "method": {"name": "r²SCAN+U (U = 2.5 eV on Fe) fit to collinear orders' energies, with a classical Monte Carlo", "program": "The DFT code and UppASD 6.0.2", "known_error": "On oxides and fluorides with a U it was mostly too low, and came within a quarter of the measured ordering temperature for 7 of 9 in our first test but only 1 of 11 in a second, where it gave 0.1 to 2 times the measured one, and it was far too high for a ferromagnetic iodide."}, "notes": ["These values belong to the calculated collinear order, which may well not be the real one, and another order would have others.", "The couplings are from the energies of collinear orders, with the relaxed crystal held. 14 runs were made, in cells of up to 88 atoms. The k-meshes have 8 to 18 points.", "The model leaves out anisotropy, which can hold a collinear order against a small gain.", "The Curie–Weiss temperature is much rougher than an ordering temperature, and can have the wrong sign where couplings compete.", "A coupling's neighbours are the number of such pairs that an atom of its first site has, on average.", "With the same couplings, quantum spins S would have mean-field and Curie–Weiss temperatures (S + 1)/S times as large as these classical ones.", "With a U the couplings and magnons may still be too strong. Classical spins order too low, which can hide that in the temperature.", "The remaining notes are on the crystal's structure and ground state.", "In our tests on five chlorides and bromides, the gap in r²SCAN with a U was up to 1.5 eV too narrow.", "r²SCAN+U can choose the wrong magnetic order, or give one to a crystal that really has none."], "caution": "Some of these results are doubtful; see the notes after them.", "structure": {"cell": {"a": 8.953, "b": 7.286, "c": 11.382}, "sites": [["Cs", "4d", 0.25, 0, 0.1465], ["Fe", "4c", 0, 0.4727, 0.25], ["O", "8f", 0.0688, 0.3141, 0.867], ["H", "8f", 0.0214, 0.3132, 0.9443], ["H", "8f", 0.1764, 0.3063, 0.881], ["Cl", "4e", 0.25, 0.5, 0.1512], ["Cl", "8f", 0.088, 0.2322, 0.3896]], "relaxed_in": "r²SCAN+U (U = 2.5 eV on Fe)", "starting_structure": "a measured one, of the deuterated compound, from the Crystallography Open Database"}, "values": {"neel_temperature_K": null, "mean_field_temperature_K": null, "curie_weiss_temperature_K": -5.0, "model_keeps_the_order": false, "magnon_bandwidth_meV": null, "mean_spins_with_what_they_induce_μB": {"Fe": 4.0}, "chief_couplings": [{"pair": "Fe–Fe", "distance_Å": 4.49, "neighbours": 2, "spins": "opposed", "J_meV": -0.52}, {"pair": "Fe–Fe", "distance_Å": 5.7, "neighbours": 2, "spins": "opposed", "J_meV": -0.06}, {"pair": "Fe–Fe", "distance_Å": 7.24, "neighbours": 4, "spins": "parallel", "J_meV": -0.01}, {"pair": "Fe–Fe", "distance_Å": 7.29, "neighbours": 2, "spins": "parallel", "J_meV": -0.03}, {"pair": "Fe–Fe", "distance_Å": 8.22, "neighbours": 2, "spins": "opposed", "J_meV": -0.01}, {"pair": "Fe–Fe", "distance_Å": 8.93, "neighbours": 2, "spins": "opposed", "J_meV": -0.01}, {"pair": "Fe–Fe", "distance_Å": 8.95, "neighbours": 2, "spins": "parallel", "J_meV": 0.01}]}, "ground_state": {"method": "r²SCAN+U", "program": "dft", "energy_above_hull_meV_per_atom": 0, "magnetic_order": "antiferromagnetic"}, "notes_on_the_results": {"notes": ["They are fitted to E = −Σ J e·e over pairs of unit vectors, so a positive J favours parallel spins. There are 7 couplings, out to 9.0 Å, which take in those of longer bonds. The fit has no separate term for one bond within that reach, at 8.89 Å, so its coupling is either missing or taken in by others. The fit misses the energies by 0.00 meV per spin, where those energies span 1.2 meV per spin.", "All of one atom's couplings add up to: Fe +1.10 meV. In such a sum each counts as positive where it favours this order. In the model, parallel spins lie 1.2 meV per spin above this order, with the structure held.", "Cooled in UppASD, the model ends in another collinear order, 0.02 meV per spin below this order. That gain is 3.7% of the cooled state's energy. In that state the Fe–Fe pairs at 7.29 Å that are parallel in this order have a mean cosine of −1.00, and the Fe–Fe pairs at 8.93 Å that are opposed in this order have a mean cosine of +1.00.", "In a classical Monte Carlo (UppASD) the cooled state orders at 1.5 K, against 4.4 K in mean field. Since that state isn't the collinear order that was calculated, neither of its temperatures is given as a value."]}, "run_times": {"this_property": ["r²SCAN+U single point, 14 runs (spin-polarised): from 17 s (44 atoms, 18 k-points) to 58 s (88 atoms, 8 k-points) on 16 vCPUs (AMD EPYC), summing to 7.9 min.", "UppASD, classical Heisenberg Monte Carlo temperature scan with the model's ground state (4 spins and 32 couplings per cell, supercells of some thousands of spins): 24 s on 16 vCPUs (Intel Xeon).", "Together these used 2.2 vCPU-hours."]}}